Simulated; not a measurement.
{"formula": "VFePt3", "space_group": "C2/c", "property": "relaxed structure and formation energy", "method": {"name": "r²SCAN", "program": "our DFT code", "known_error": "On magnetic metals in our tests, it missed measured formation enthalpies by 0.08 eV per atom and volumes by 2% on average. Its competing phases and elements may have used any of our builds. Put on one zero, their energies agreed within 0.13 meV per atom in nine of ten, but about one magnetic run in fifty ended in another state."}, "notes": ["A learned potential took the relaxation's first steps, and DFT finished it. No distortion of lower symmetry was looked for, except any that an order of spins or orbitals brings, so the crystal may be unstable against one.", "The values with spin–orbit coupling rest on a further run, with no atom moved and the spins started along c. All the others leave it out. In our tests on six compounds, our DFT code and VASP differed by 0.01 eV per atom on average in the coupling's effect on the formation energy.", "The hull is built from a list of measured and predicted phases of these elements, in the same method. Most of those were relaxed by a learned potential and then loosely by DFT, which in a few left the potential's cell as it was.", "In our tests the cohesive energies of 22 transition metals missed by 0.4 eV per atom on average, and a compound carries its elements' errors in proportion.", "The states at the Fermi level are averaged over about 0.1 eV.", "A label such as Pt1 counts that element's sites, in the structure's order.", "The formation energy is relative to bcc V, ferromagnetic bcc Fe and fcc Pt.", "Our list of phases has no other structure of this formula, so none was compared.", "r²SCAN puts the magnetic metals Cr, Fe and Co too low in energy beside many of their compounds, so one that has been made can seem unstable, most of all where that element is among its competing phases. In our tests, the formation energies of CoSb, Co₂P, Zr₂Co, HfCo₂, FeGe, FeSi and Cr₃Si lay about 0.1 to 0.2 eV per atom above measured ones, but those of Pt's alloys with Cr or Fe (CrPt₃, FePt, FePt₃ and Fe₃Pt) lay about as far below.", "r²SCAN can give a metal moments that are too large, or that the real one lacks, and can choose the wrong order."], "values": {"formation_energy_eV_per_atom": -0.471, "energy_above_hull_meV_per_atom": 38, "cohesive_energy_eV_per_atom": 5.75, "band_gap_eV": 0.0, "states_at_fermi_level_per_eV_per_atom": 0.73, "unenhanced_sommerfeld_coefficient_mJ_per_K2_per_mol_of_atoms": 1.73, "density_g_per_cm3": 16.0, "volume_Å3_per_atom": 14.36, "magnetic_order": "ferrimagnetic", "kind_of_order_is_decided_in_this_method": true, "net_moment_μB_per_formula_unit": 2.33, "formation_energy_with_spin_orbit_eV_per_atom": -0.456, "band_gap_with_spin_orbit_eV": 0.0, "states_at_fermi_level_with_spin_orbit_per_eV_per_atom": 0.71, "dimensions_of_bonding": 3, "is_polar": false, "nearest_neighbours_Å": {"V–Pt": 2.66, "Fe–Pt": 2.67, "Pt–Pt": 2.69}, "neighbours": {"V": "9 Pt at 2.66 to 2.82 Å and 3 Fe (2 at 2.73 and 1 at 2.83 Å) [cuboctahedron]", "Fe": "9 Pt at 2.67 to 2.84 Å and 3 V (2 at 2.73 and 1 at 2.83 Å) [cuboctahedron]", "Pt1": "2 V at 2.66 Å, 3 Fe (2 at 2.67 and 1 at 2.84 Å) and 7 Pt (1 at 2.69, 2 at 2.73 and 4 at 2.80 Å) [cuboctahedron]", "Pt2": "4 Pt (1 at 2.69, 1 at 2.70 and 2 at 2.73 Å), 4 Fe (2 at 2.72 and 2 at 2.73 Å) and 4 V (2 at 2.73 and 2 at 2.74 Å) [cuboctahedron]", "Pt3": "3 V (2 at 2.66 and 1 at 2.82 Å), 2 Fe at 2.67 Å and 7 Pt (1 at 2.70, 2 at 2.73 and 4 at 2.80 Å) [cuboctahedron]"}, "shortest_distances_of_other_pairs_Å": {"Fe–Fe": 3.91, "V–V": 3.95}, "lowest_mixture_of_other_formulas": [{"formula": "VPt2", "space_group": "Immm", "share_of_atoms": 0.45, "formation_energy_eV_per_atom": -0.615, "structure_is_from": "the Materials Project"}, {"formula": "VFe5Pt6", "space_group": "Cmmm", "share_of_atoms": 0.4, "formation_energy_eV_per_atom": -0.417, "structure_is_from": "Alexandria"}, {"formula": "VFe2Pt6", "space_group": "Fmmm", "share_of_atoms": 0.15, "formation_energy_eV_per_atom": -0.434, "structure_is_by_analogy": true}], "energy_above_that_mixture_meV_per_atom": 38}, "structure": {"cell": {"a": 4.673, "b": 13.87, "c": 4.67, "beta": 108.42}, "sites": [["V", "4e", 0, 0.1472, 0.25], ["Fe", "4e", 0, 0.3509, 0.25], ["Pt", "4e", 0, 0.5557, 0.25], ["Pt", "4e", 0, 0.7495, 0.25], ["Pt", "4e", 0, 0.9441, 0.25]], "relaxed_in": "r²SCAN", "before_relaxation": {"source": "a calculated one from the Alexandria database", "space_group": "C2/c", "cell": {"a": 4.693, "b": 13.898, "c": 4.691, "beta": 108.65}, "sites": [["V", "4e", 0, 0.1478, 0.25], ["Fe", "4e", 0, 0.3508, 0.25], ["Pt", "4e", 0, 0.556, 0.25], ["Pt", "4e", 0, 0.7497, 0.25], ["Pt", "4e", 0, 0.9443, 0.25]]}}, "run_times": {"relaxation_and_ground_state": ["The learned potential PET-OMat, first guess at the structure, which DFT may not use (10 atoms): 9 s on 4 vCPUs (AMD EPYC).", "Our DFT code, r²SCAN single point (10 atoms, 60 k-points, spin-polarised): 4.9 min on 4 vCPUs (AMD EPYC).", "Our DFT code, r²SCAN relaxation, 2 runs (spin-polarised): 29 s (10 atoms, 280 k-points, 5 steps) and 57 s (20 atoms, 140 k-points, 6 steps) on 16 vCPUs (AMD EPYC).", "Our DFT code, r²SCAN single point (10 atoms, 240 k-points, light settings): 19 s on 4 vCPUs (AMD EPYC).", "Our DFT code, r²SCAN single point, 27 runs (spin-polarised): from 11 s (10 atoms, 240 k-points, light settings) to 74 s (20 atoms, 160 k-points, light settings) on 16 vCPUs (AMD EPYC), summing to 14 min.", "Our DFT code, r²SCAN single point with band energies (10 atoms, 756 k-points, bands at 474 k-points, spin-polarised): 48 s on 16 vCPUs (AMD EPYC).", "Our DFT code, r²SCAN single point with density of states (10 atoms, 160 k-points, 1,280-point k-mesh for the density of states, spin-polarised): 21 s on 16 vCPUs (AMD EPYC).", "Our DFT code, r²SCAN+SOC single point with density of states (10 atoms, 160 k-points, 1,280-point k-mesh for the density of states): 88 s on 16 vCPUs (AMD EPYC).", "Together these used 5.1 vCPU-hours."]}}